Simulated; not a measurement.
{"property": "adsorption energy", "adsorbate": "Cl2", "adsorbate_name": "chlorine", "adsorbate_formula": "Cl2", "surface": "α-quartz SiO₂(0001) with 9.7 geminal silanols per nm²", "series": ["Adsorption of chlorinating gases on α-quartz SiO₂(0001) with 9.7 geminal silanols per nm², changing the gas", "Adsorption of Cl2 on hydroxylated SiO₂, changing its form and face"], "definition": "The energy of the slab with one adsorbate, less those of the relaxed clean slab and the free adsorbate, so that a negative one means binding. It has no zero-point, thermal or spin–orbit term.", "method": "Plane-wave PAW DFT, with a dipole correction and Gaussian smearing of 0.01 eV, extrapolated to none. r²SCAN+rVV10 relaxed the slabs at a cutoff of 570 eV with the Γ point. rev-vdW-DF2, RPBE-D3, HSE06-D3 and ωB97M-V are self-consistent single points on those structures, at 510 eV (570 for ωB97M-V). D3 is the dftd3 library's, with zero damping for RPBE and Becke–Johnson damping for HSE06. The free adsorbate is in a box, at Γ. The DFT code's cutoffs are the middle of a smooth edge, and its single points have its search for lower electronic states. The slab's runs have no spin, and that with the adsorbate was tested for a magnetic state.", "slab": "The slab was cut from the bulk crystal, with five planes of Si. Its lowest layers are held at the bulk's places, and their cut bonds are capped with OH. Its top was annealed with the learned potential PET-MAD-S 1.6, and r²SCAN+rVV10 then chose among several forms. Its cell has 35 Si, 84 O and 28 H, and one adsorbate on one side, which is 0.70 per nm².", "search": "The learned potential PET-MAD with D3 proposed poses from 80 starts and 24 further moves. DFT took a few steps in 10 trials, and went on to relax 4. The search was for the whole molecule, and didn't look for its reactions, whose products may lie much lower. Starts were put in contact, so a barrier may lie between the gas and a structure here.", "known_errors": "Against 14 measured energies of small molecules on hydroxylated silica, r²SCAN+rVV10 failed our check. It missed them by 0.51 eV on average (95% of their mean), mostly binding too strongly, and changes between like cases by 0.30 eV (326%). The other methods' errors in the energies were 83% in rev-vdW-DF2, 78% in RPBE-D3, 101% in HSE06-D3 and 93% in ωB97M-V. All but one of those cases set a powder against the best site of a small patch of glass, which has deep hollows and strained Si. They leave out additions across a Si–O bond, by a rule made after the first results. On quartz, the one crystal, r²SCAN+rVV10's error was 5%. None of those adsorbates had Cl. In 76 adsorptions of molecules on silicon and, less often, its oxide and nitride, mostly weak ones, the mean differences from our values corrected to CCSD(T) were 8% (0.05 eV) for r²SCAN+rVV10, 10% for rev-vdW-DF2, 12% for ωB97M-V, 15% for RPBE-D3 and 17% for HSE06-D3. In 70 random cases, two searches that were at least as thorough as this one differed by over 0.05 eV in five (by up to 1.2 eV, or about 50%), and in a sixth only one of them found a minimum with the molecule whole. So a lower structure is missed in a few per cent or more. In 25 cases, 1.3 to 2 times the area moved the energy by 0.02 eV on average (1%), and 0.19 at most. In 27 cases on nine crystalline faces, a slab half as thick again moved it by 0.01 eV on average (1%) and 0.08 at most, but on rutile TiO₂(110) the thickness moved it by up to 0.3 eV (12%).", "adsorption_energy_eV": {"r²SCAN+rVV10": -0.28, "rev-vdW-DF2": -0.21, "RPBE-D3": -0.2, "HSE06-D3": -0.24, "ωB97M-V": -0.26}, "agreement": "The 5 functionals agree on the sign. They span 0.08 eV, or 29% of r²SCAN+rVV10's value.", "in_r²SCAN+rVV10": {"geometry": {"about": "A bond here is a distance within 0.4 Å of the sum of two covalent radii, or 0.3 Å with H.", "binding": "No atom of it is within bonding distance of the surface, and it has no ordinary hydrogen bond.", "pair_that_comes_nearest_to_a_bond_ang": {"adsorbate Cl to surface O": 2.94}, "height_of_its_lowest_Cl_over_the_outermost_O_ang": 2.04, "its_most_changed_bonds_free_and_adsorbed_ang": {"Cl–Cl": [[1.99, 1.996]]}, "largest_move_in_the_slab_but_for_H_ang": {"O": 0.06}, "shortest_distance_to_its_periodic_images_ang": 11.22}, "parts_of_the_energy_eV": {"straining_the_slab": 0.01, "straining_the_adsorbate": 0.0, "joining_the_two_in_those_shapes": -0.29}, "rVV10's_term_within_the_whole_eV": -0.15, "bader_charges_e": {"net_on_the_adsorbate's_atoms": -0.01}, "dipole_of_the_free_adsorbate_debye": 0.0, "shift_of_the_vacuum_level_on_adsorption_eV": -0.02, "vibrations": {"about": "Harmonic and unscaled. The slab is fixed. Modes against the surface are rough, and those under 100 cm⁻¹ aren't listed.", "free_per_cm": [554], "adsorbed_per_cm": [542], "change_of_zero_point_energy_on_adsorption_eV": 0.01}, "other_relaxed_structures": [{"binding": "No atom of it is within bonding distance of the surface. It accepts 1 hydrogen bond.", "energy_from_the_same_zero_eV": -0.2}], "structure": {"about": "In Å, from the slab's nearest atom, with z along the outward normal.", "cell_ang": [[12.878, 0.0, 0.0], [-6.439, 11.153, 0.0], [0.0, 0.0, 26.0]], "adsorbate": ["Cl 3.91 0.78 2.88", "Cl 2.20 0.47 1.89"], "nearest_atoms_of_the_slab": ["O 0.00 0.00 0.00", "H 0.29 1.79 -0.15", "H 2.70 2.99 0.01", "H 4.90 0.20 -0.11", "H 3.62 -1.76 0.00", "O 0.70 2.66 -0.34", "O 2.14 0.01 -1.54", "Si 0.90 -0.89 -1.05", "O 1.63 -2.16 -0.36", "O 5.32 1.06 -0.34", "O 3.65 3.21 -0.01", "O 4.57 -1.57 -0.01", "H -0.95 -0.20 0.02"]}}, "orbital_levels_from_the_vacuum_eV": {"about": "A thin slab's edges differ from a thick crystal's, and may be those of either face. An empty level within 1.2 eV of the vacuum is left out.", "r²SCAN+rVV10": {"clean_slab_over_the_whole_zone": {"highest_filled": -8.37, "lowest_empty": -1.91}, "free_adsorbate": {"highest_filled": -7.58, "lowest_empty": -4.12}, "with_the_adsorbate_on_the_mesh": {"highest_filled": -7.64, "lowest_empty": -4.14, "shares_of_those_on_the_adsorbate": [0.97, 0.95]}}, "HSE06": {"clean_slab_over_the_whole_zone": {"highest_filled": -9.29, "lowest_empty": -1.64}, "free_adsorbate": {"highest_filled": -8.32, "lowest_empty": -3.57}, "with_the_adsorbate_on_the_mesh": {"highest_filled": -8.35, "lowest_empty": -3.54, "shares_of_those_on_the_adsorbate": [0.97, 0.95]}}}, "runs_below": "They are those on the slab with its adsorbate, and any that ran out of memory. The references' had like inputs, and are left out with their warnings. The first steps were stopped after six on purpose, which the DFT code can call a failure.", "run_times": ["search for poses with the learned potential PET-MAD-S 1.6.0 and D3 (149 atoms): 1,588 s on 16 vCPUs (AMD EPYC).", "r²SCAN+rVV10 first steps from several poses in the DFT code, 3 runs (149 atoms): 195 to 331 s each on 8 vCPUs (AMD EPYC).", "r²SCAN+rVV10 relaxation, 4 runs (149 atoms): 43 to 162 s each on 8 vCPUs (AMD EPYC).", "r²SCAN+rVV10 forces at displaced structures, for vibrations, in the DFT code (149 atoms): 262 s on 8 vCPUs (AMD EPYC).", "r²SCAN+rVV10 single point, 3 runs (149 atoms): 87 to 163 s each on 8 vCPUs (AMD EPYC).", "rev-vdW-DF2 and RPBE single points (149 atoms): 40 s on 8 vCPUs (AMD EPYC).", "HSE06 single point (149 atoms): 16 s on one H200.", "ωB97M-V single point (149 atoms): 30 s on one H200."]}